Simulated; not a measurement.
{"formula": "BaYPt2Zn2", "space_group": "P-3m1", "property": "surface energy and work function", "of": {"face": "(1 0 -1 1)", "terminations": ["Pt, with Zn at 1.13 Å beneath it as cut", "Y, with Pt at 0.48 Å beneath it as cut"]}, "method": {"name": "r²SCAN on a slab", "program": "dft", "known_error": "In our r²SCAN tests, work functions were 0.2 eV too low on average and up to 0.7 (37 faces of 16 crystals), and five elements' mean surface energies within 21% of measurement; compounds' are untested."}, "notes": ["The surface stress is rough: in our test on one face of a metal, it went from 0.8 to 1.9 N/m with the mesh and the thickness.", "The slab's two sides differ, so its energy and stress are their means, and any pair of numbers is in the order of the terminations.", "The slab is bare and stoichiometric. A learned potential (PET-OMat) chose its cut and starting positions, from which r²SCAN relaxed it, with its middle held. A reconstruction may have been missed, and no other thickness was tried.", "The values leave out spin–orbit coupling."], "structure": {"cell": {"a": 4.441, "c": 8.084}, "sites": [["Ba", "1a", 0, 0, 0], ["Y", "1b", 0, 0, 0.5], ["Pt", "2d", "1/3", "2/3", 0.3047], ["Zn", "2d", "1/3", "2/3", 0.702]], "relaxed_in": "r²SCAN", "starting_structure": "a calculated one from the Alexandria database", "slab": {"atoms": 30, "thickness_A": 17.4, "surface_cell": {"a": 4.44, "b": 9.22, "gamma": 76.1}}}, "values": {"mean_surface_energy_J_per_m2": 1.05, "work_function_eV": [3.45, 2.85], "mean_tensile_surface_stress_averaged_over_directions_N_per_m": 0.3, "outer_atoms_move_out_from_slab_middle_A": [{"Pt": -0.35}, {"Y": -0.28}]}, "ground_state": {"method": "r²SCAN", "program": "dft", "energy_above_hull_meV_per_atom": 15, "magnetic_order": "none"}, "notes_on_the_results": {"notes": ["The cut breaks 10.1 Ba–Pt (3.56 Å), 7.5 Y–Pt (3.01 Å), 7.5 Y–Zn (3.04 Å), 5.0 Ba–Zn (3.52 Å) and 5.0 Pt–Zn (2.56 Å) bonds per nm², for the two new faces together.", "Another cut of this face gives 1.02 J/m²."]}, "run_times": {"this_property": ["The learned potential PET-OMat, first guess at the structure, which DFT may not use (6 atoms): 8 s on 4 vCPUs (AMD EPYC).", "The learned potential PET-OMat, screening and relaxations of candidate slabs, 3 runs (at most 112 atoms): from 38 s (1 face) to 2.9 min (12 faces) on 16 vCPUs (AMD EPYC), summing to 4.4 min.", "r²SCAN relaxation in a fixed cell, 4 runs (cell with vacuum): from 56 s (24 atoms, 45 k-points, 6 steps) to 2.7 min (60 atoms, 27 k-points, 6 steps) on 16 vCPUs (Intel Xeon), summing to 6.9 min.", "r²SCAN single point, 6 runs: from 22 s (24 atoms, 91 k-points, cell with vacuum) to 2.9 min (60 atoms, 52 k-points, cell with vacuum) on 16 vCPUs, summing to 7.6 min.", "r²SCAN single point, 2 runs (6 atoms): 2.6 min (1,547 k-points) and 4.1 min (1,482 k-points) on 4 vCPUs (Intel Xeon).", "Together these used 5.5 vCPU-hours.", "These runs were for 4 cuts of its faces together."]}}